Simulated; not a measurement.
{"formula": "Rh2CuSi", "space_group": "Fm-3m", "property": "orbital make-up of the electronic states", "method": {"name": "r²SCAN, with Löwdin's projections of the states", "program": "our DFT code", "known_error": "In our tests on 61 crystals, our DFT code and VASP agreed within 0.05 eV on a centre and 1 point on a share nine times in ten, but another choice of orbitals often changes a share by 10 to 60% of itself, and typically moves a centre by 0.1 eV, or by 0.3 for an early metal's d and 0.7 for a metal's p."}, "notes": ["Our DFT code projects the states on free atoms' orbitals, made orthogonal by Löwdin's method, and our own script averages over energy, so counts and shares are approximate.", "A shell's centre is the mean energy of the middle 80% of its filled states, over all its element's atoms, and its marks are the means around their 10% and 90% points. Its count includes its share of the bonds, so a formally empty shell has one too.", "Energies are from the Fermi level, and states are counted down to −12 eV, or −17 for Si 3p. A shell may have gaps between its marks, so its centre is a mean and needn't be a level. Weight in a distant band can pull a mark far out, and the centre too.", "Densities of states are of both spins, and are converged to about 5%, except beside narrow peaks and in dips. Those at the Fermi level are averaged over about 0.1 eV, so beside a steep edge they take in its tail.", "The rest of the states lies in shells that aren't named, such as most elements' outer s, or in no orbital, as between the atoms. Most metals' empty p shells aren't projected on, so their neighbours' counts and shares take in part of that weight."], "values": {"filled_shells": {"Rh 4d": {"electrons_per_atom": 8.5, "centre_eV": -3.0, "lower_mark_eV": -5.7, "upper_mark_eV": -0.7}, "Cu 3d": {"electrons_per_atom": 9.7, "centre_eV": -2.61, "lower_mark_eV": -4.5, "upper_mark_eV": -1.0}, "Si 3p": {"electrons_per_atom": 2.7, "centre_eV": -4.85, "lower_mark_eV": -6.8, "upper_mark_eV": -1.9}}, "states_at_the_fermi_level_per_eV_per_atom": 0.34, "mean_states_per_eV_per_atom_in_ranges_from_the_fermi_level": {"−1.5 to 0 eV": 0.9, "−0.3 to 0 eV": 0.43, "0 to 0.3 eV": 0.28, "0 to 1.5 eV": 0.35}, "shares_at_the_fermi_level_percent": {"Rh 4d": 72, "Cu 3d": 12, "Si 3p": 7, "the rest": 8}, "states_at_the_fermi_level_per_eV_per_atom_of_its_element": {"Rh 4d": 0.5, "Cu 3d": 0.17, "Si 3p": 0.096}}, "structure": {"cell": {"a": 5.839}, "sites": [["Rh", "8c", 0.25, 0.25, 0.25], ["Cu", "4a", 0, 0, 0], ["Si", "4b", 0.5, 0.5, 0.5]], "relaxed_in": "r²SCAN", "starting_structure": "a calculated one from the Materials Project"}, "ground_state": {"method": "r²SCAN", "program": "our DFT code", "energy_above_hull_meV_per_atom": 0, "magnetic_order": "none"}, "notes_on_the_results": {"notes": ["Within 1.5 eV of the Fermi level the density of states, per eV and atom and averaged over about 0.1 eV, is highest (1.35) at −0.55 eV. It stays above half of that from −1.23 to −0.33 eV. Within 1.5 eV of the Fermi level it is lowest (0.16) at +0.40 eV."]}, "run_times": {"this_property": ["Our DFT code, r²SCAN single point with density of states (4 atoms, 11×11×11 k-mesh, 19×19×19 k-mesh for the density of states): 11 s on 4 vCPUs (AMD EPYC)."]}}